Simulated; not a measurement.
{"formula": "AgSnAsS4", "space_group": "Imma", "property": "electronic permittivity and Born charges", "method": {"name": "HSE06 perturbation theory, with the ions held, on the structure from r²SCAN", "program": "dft", "known_error": "In our tests of HSE06 on 19 crystals without moments, the electronic permittivity was typically 2% from the measured one, and at worst 35% too low."}, "notes": ["The indices and the reflectance, at normal incidence, hold well below the gap and above the vibrations, and the polarisability is by Clausius and Mossotti's relation. A single permittivity is a mean over directions, and the single index and the reflectance follow from the mean electronic permittivity. The principal indices are listed lowest first, and the birefringence is their spread.", "Tensors have x along a and y in the plane of a and b, and a Born tensor is that of the atom at its site's listed position, with a row for each direction of the field. An element's sites are numbered in the structure's order.", "The values leave out spin–orbit coupling.", "The remaining notes are on the crystal's structure and ground state.", "r²SCAN puts Cu's and Ag's filled d levels too high, so such a compound's gap is typically 0.6 to 1.1 eV too narrow, and can close."], "caution": "Some of these results are doubtful; see the notes after them.", "values": {"electronic_permittivity": 9.03, "refractive_index": 3.0, "principal_refractive_indices": [2.907, 2.983, 3.12], "birefringence": 0.213, "reflectance_below_the_gap": 0.251, "electronic_polarisability_Å3_per_formula_unit": 27.0, "electronic_permittivity_tensor": [[9.74, 0, 0], [0, 8.45, 0], [0, 0, 8.9]], "born_charges_e": [{"site": "Ag", "mean": 0.99, "tensor": [[0.85, 0, 0], [0, 1.13, 0], [0, 0, 0.99]]}, {"site": "Sn", "mean": 4.24, "tensor": [[3.31, 0, 0], [0, 5.19, 2.2], [0, 2.46, 4.21]]}, {"site": "As", "mean": 5.0, "tensor": [[7.39, 0, 1.99], [0, 2.98, 0], [1.77, 0, 4.61]]}, {"site": "S1", "mean": -2.67, "tensor": [[-3.96, 0, 0], [0, -2.38, -0.56], [0, -0.84, -1.66]]}, {"site": "S2", "mean": -2.44, "tensor": [[-1.81, 0, -0.69], [0, -2.27, 0], [-0.39, 0, -3.24]]}]}, "structure": {"cell": {"a": 7.584, "b": 7.677, "c": 10.659}, "sites": [["Ag", "4e", 0, 0.25, 0.6339], ["Sn", "4a", 0, 0, 0], ["As", "4c", 0.25, 0.25, 0.25], ["S", "8h", 0, 0.0196, 0.2384], ["S", "8i", 0.2315, 0.25, 0.0051]], "relaxed_in": "r²SCAN", "starting_structure": "a calculated one from the Alexandria database"}, "ground_state": {"method": "r²SCAN", "program": "dft", "energy_above_hull_meV_per_atom": 53, "magnetic_order": "none"}, "notes_on_the_results": {"notes": ["Where the gap without exact exchange is narrow or closed, as it is here, HSE06's electronic permittivity can be far off.", "The structure's stability wasn't tested in HSE06. In r²SCAN a vibration at Γ is imaginary, at 83i cm⁻¹."]}, "run_times": {"this_property": ["HSE06 single point (14 atoms, 3×3×3 k-mesh): 16 s on 16 vCPUs (Intel Xeon).", "HSE06 DFPT permittivity and Born charges with their ground state (14 atoms, 3×3×3 k-mesh, 6×6×6 k-mesh for the field's response in a reduced basis, 2×2×2 k-mesh for the exact exchange in that response): 19 min on 32 vCPUs (Intel Xeon).", "Together these used 10 vCPU-hours."]}}